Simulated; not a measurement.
{"formula": "FeRu6Al5", "space_group": "Immm", "property": "Bader charges", "method": {"name": "r²SCAN, with Bader's analysis of the density", "program": "our DFT code", "known_error": "In our tests on over 100 crystals, our DFT code's and VASP's mean charges of an element differed by 0.01 e in the median, and by about 0.3 e at most, in perchlorates, where our DFT code's match a calculation with all the electrons."}, "notes": ["Sites are numbered by element in the order of the structure's list, and are given only where an element's atoms differ by 0.05 e or more.", "A Bader charge is not an oxidation state: in a salt it's usually smaller, and in an alloy it also counts how the atoms share the space.", "Our own script averages the atoms' charges, and gives any maximum of the density on a bond between two like atoms of a non-metal or metalloid to those atoms.", "Electrons between the atoms, as in an electride, count as an atom's unless the density has a maximum there.", "The remaining notes are on the crystal's structure and ground state.", "r²SCAN puts the magnetic metals Cr, Fe and Co too low in energy beside many of their compounds, so one that has been made can seem unstable, most of all where that element is among its competing phases.", "r²SCAN can give a metal moments that are too large, or that the real one lacks, and can choose the wrong order."], "structure": {"cell": {"a": 4.21, "b": 5.951, "c": 12.621}, "sites": [["Fe", "2a", 0, 0, 0], ["Ru", "4h", 0, 0.2527, 0.5], ["Ru", "8l", 0, 0.2485, 0.1651], ["Al", "2d", 0.5, 0, 0.5], ["Al", "4i", 0, 0, 0.3329], ["Al", "4j", 0.5, 0, 0.1663]], "relaxed_in": "r²SCAN", "starting_structure": "a calculated one from the Alexandria database"}, "values": {"mean_charges_e": {"Fe": 0.55, "Ru": -1.81, "Al": 2.06}, "charges_of_unlike_sites_e": {"Ru1": -1.66, "Ru2": -1.88}, "mean_basin_volumes_Å3": {"Fe": 10.0, "Ru": 20.6, "Al": 4.9}}, "ground_state": {"method": "r²SCAN", "program": "our DFT code", "energy_above_hull_meV_per_atom": 6, "magnetic_order": "antiferromagnetic"}, "run_times": {"this_property": ["Our DFT code, r²SCAN single point with Bader charges (24 atoms, 288 k-points, spin-polarised): 59 s on 16 vCPUs (AMD EPYC)."]}}